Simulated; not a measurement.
{"material": "amorphous SiO₂/largely crystalline HfO₂ with an oxide layer of 75% Ti and 25% Ga", "family": "dipole layers between amorphous silica and largely crystalline hafnia", "design": {"dopant": "Ga", "codopant": "Ti", "share": 75}, "added_cations_1e14_per_cm2": {"Ga": 1.81, "Ti": 5.44}, "method": "Learned potentials made this structure. NEP89 quenched the two films, and PET-MAD relaxed them, and then, with every mass set to 25 u, melted the middle of the stack at 5000 K, held it at 3200 K for 4.5 ps, cooled it to 1400 K in 9 ps and then to 100 K, and relaxed it. r²SCAN at 500 eV (PAW, Γ point, dipole correction) then relaxed it for up to 12 steps, towards 0.12 eV/Å. Atoms tagged 0 stayed where the potentials put them, and those tagged 2 moved as one body. The undoped stacks' and crystalline oxides' values were calculated beforehand in the DFT code, with the same PAW files. A threshold shift is the vacuum step of a blank, which is the same stack with a layer of HfO₂, less this stack's.", "check_against_measurements": "This method missed its check: for six elements, differences between mean shifts were 0.32 V off, where 0.25 was allowed and predicting no change gives 0.44. That supports a large change's direction, and not its size. The other quantities are unchecked. No measured shift was compared for Ga. Measured with Ti alone, in other stacks: about +0.25 V for 1 nm of its oxide (Maeng et al., Applied Physics Letters 96, 082905, 2010).", "limits": "There is no silicon channel, gate metal or fixed charge, and the layer was put at the interface by hand. The potentials have no explicit long-range electrostatics. PET-MAD's energies favour large dipoles more than r²SCAN's do, so it probably exaggerates differences between layers. The slab's free faces can set its gap. The melt's height is fixed by an assumed volume for each oxide, which the added thickness mostly repeats.", "note": "This is one small glass. Its step scatters from glass to glass by 0.6 to 1.2 V, depending on the layer, so only the mean of many is a prediction. A state's shares are as the DFT code divides it among the atoms, and another division would give other shares.", "zero_of_the_shifts": "The blank only adds HfO₂ to HfO₂, which should shift nothing, yet its vacuum step lies 0.26 ± 0.05 V from that of the stack with no layer, for an unknown cause. So the zero of these shifts is unsure by about that much, and those from the blank were mostly more negative than the measured ones.", "threshold_shift_of_all_cells_V": {"mean": 0.003, "standard_error": 0.065, "cells": 126, "mean_from_the_stack_with_no_layer": 0.259}, "r2SCAN": {"vacuum_step_hafnia_less_silica_eV": -0.771, "slab_gap_eV": 2.507, "highest_filled_state_shares": {"O": 0.95, "Si": 0.0, "Hf": 0.04, "Ti": 0.01, "Ga": 0.0}, "lowest_empty_state_shares": {"O": 0.23, "Si": 0.01, "Hf": 0.01, "Ti": 0.74, "Ga": 0.01}, "threshold_shift_V": -0.595, "largest_force_left_eV_per_angstrom": 0.095, "dopants": {"Ga": {"effective_coordination_number": 4.85, "oxygen_bond_angstrom": 1.929, "share_of_its_oxygens_on_Si": 0.4, "share_of_its_oxygens_on_Hf": 0.6}, "Ti": {"effective_coordination_number": 4.28, "oxygen_bond_angstrom": 1.854, "share_of_its_oxygens_on_Si": 0.33, "share_of_its_oxygens_on_Hf": 0.57}}, "Si_O_Si_bridges": 40, "oxygens_on_one_Si": 16, "O_O_bonds": 0}, "structure_from_the_learned_potentials": {"cell_angstrom": [10.5, 10.5, 29.0], "elements": "O O O O O Si Si O Si Si Si Si O O O O O O Si O O O Si O Si Si O Si Si O O O O O O Si O O O O Si O O O O Si Si Si O O O Si Si Si O O O O O O O Si O O O Si O O Si Si O O Hf O O O Hf Hf O O O O Hf O O Hf O O Hf O Hf O O O Hf O O O O O Hf Hf O O O O O O O Hf O O O O O O O Hf Hf Hf Hf O O O O O Hf O O Hf Hf O O Hf Hf O O Hf Hf O Hf Hf O O Ti O O O O O O O Ga O Ti O O Ti O Ti Ti O O Ti O O Ga", "tags": "00011101110100101100001110110011101000110001010010101100001001111000111112211211212111211122221112222112222221121112112221112222221211211211122111111111111111111111111", "positions_angstrom": [[0.65, 7.372, 8.71], [7.923, 1.244, 8.938], [8.606, 9.774, 5.925], [9.693, 4.126, 12.452], [3.267, 9.758, 10.198], [7.931, 6.575, 10.05], [7.054, 9.508, 6.368], [4.685, 2.013, 14.772], [8.254, 2.797, 9.321], [6.035, 7.708, 11.998], [3.577, 5.791, 7.3], [0.092, 2.606, 18.63], [9.646, 9.429, 8.233], [1.666, 3.479, 5.373], [8.877, 7.884, 10.233], [0.365, 2.667, 7.471], [6.803, 4.089, 13.255], [2.968, 6.202, 11.251], [6.63, 6.561, 7.103], [2.725, 1.775, 6.995], [2.504, 6.864, 6.701], [7.392, 6.573, 8.548], [0.565, 10.461, 12.979], [1.52, 0.434, 11.728], [6.784, 2.885, 12.09], [6.426, 0.661, 8.676], [5.534, 0.605, 10.024], [9.932, 4.31, 10.891], [10.016, 9.482, 6.665], [9.395, 3.806, 5.6], [9.704, 2.927, 10.039], [8.849, 5.306, 10.234], [7.638, 1.649, 12.707], [0.58, 0.2, 6.482], [5.218, 2.489, 12.001], [1.262, 1.297, 7.484], [8.175, 3.65, 7.914], [7.003, 2.709, 5.674], [7.198, 3.21, 10.543], [5.551, 8.746, 10.884], [0.353, 3.848, 6.325], [1.536, 0.612, 8.913], [5.041, 6.431, 7.392], [3.015, 3.633, 10.572], [3.737, 4.37, 6.554], [4.666, 10.08, 10.938], [5.783, 1.675, 5.983], [3.136, 2.977, 5.989], [8.558, 10.495, 14.639], [4.432, 2.27, 5.256], [3.204, 4.498, 15.986], [7.929, 3.869, 6.327], [2.4, 5.099, 10.203], [1.748, 10.277, 10.27], [6.676, 9.743, 7.941], [6.801, 7.912, 6.198], [5.627, 1.62, 7.618], [6.175, 0.134, 5.542], [4.722, 7.26, 12.839], [0.434, 5.36, 6.941], [0.163, 8.031, 6.248], [10.139, 8.429, 9.394], [0.63, 9.142, 10.405], [6.758, 6.518, 11.169], [7.01, 1.4, 16.103], [0.928, 6.899, 7.154], [2.892, 5.455, 8.732], [7.207, 5.324, 6.216], [8.748, 1.453, 13.896], [3.434, 6.278, 12.793], [0.836, 4.966, 10.461], [4.32, 10.493, 12.488], [0.154, 8.131, 18.272], [1.631, 0.191, 21.731], [10.375, 8.296, 23.741], [6.582, 9.173, 20.155], [7.759, 9.948, 16.454], [3.378, 1.608, 22.214], [4.438, 1.435, 17.786], [5.469, 7.42, 17.698], [6.88, 0.238, 23.686], [3.146, 4.23, 19.043], [10.376, 6.856, 22.217], [3.228, 7.917, 15.996], [6.933, 6.614, 20.064], [8.586, 5.611, 19.528], [5.127, 7.971, 21.927], [6.958, 1.368, 20.129], [7.781, 3.203, 16.796], [10.141, 9.132, 12.925], [5.128, 9.444, 23.316], [8.639, 5.443, 21.732], [3.378, 0.239, 23.687], [8.624, 7.969, 21.93], [1.692, 0.184, 19.509], [3.336, 1.326, 20.113], [3.955, 9.34, 19.353], [6.874, 8.297, 23.744], [5.127, 2.722, 21.924], [6.879, 5.487, 23.686], [5.128, 4.194, 23.314], [1.755, 5.526, 19.624], [0.055, 1.493, 19.883], [10.38, 5.488, 23.691], [3.378, 5.489, 23.689], [3.378, 8.299, 23.742], [8.639, 0.191, 21.732], [1.63, 5.441, 21.732], [10.38, 0.237, 23.689], [1.819, 6.278, 15.829], [7.792, 4.201, 18.503], [8.628, 2.72, 21.929], [5.831, 9.533, 15.75], [10.423, 6.666, 20.018], [3.498, 0.076, 15.655], [1.627, 7.969, 21.93], [9.093, 6.706, 17.803], [5.137, 0.42, 19.576], [3.376, 6.859, 22.216], [6.875, 6.858, 22.217], [1.628, 9.444, 23.316], [5.4, 6.253, 15.204], [5.636, 3.562, 16.724], [7.9, 4.984, 15.702], [5.132, 0.195, 21.731], [10.38, 3.047, 23.738], [8.628, 9.443, 23.316], [6.876, 3.048, 23.74], [1.63, 2.72, 21.927], [1.63, 4.193, 23.316], [8.106, 10.258, 19.683], [3.38, 3.047, 23.741], [0.545, 7.968, 16.015], [5.133, 7.695, 19.615], [6.877, 1.61, 22.216], [9.023, 9.492, 17.971], [1.559, 2.185, 17.946], [8.631, 4.193, 23.316], [3.336, 3.141, 17.54], [0.282, 9.305, 19.876], [5.117, 4.348, 15.011], [10.379, 1.606, 22.214], [5.129, 5.444, 21.73], [3.382, 6.76, 20.12], [8.716, 8.325, 13.789], [0.129, 4.137, 19.201], [7.124, 8.413, 12.959], [9.015, 6.508, 13.874], [2.56, 2.254, 13.28], [6.616, 10.463, 18.077], [8.757, 2.818, 14.804], [9.378, 2.241, 17.631], [1.979, 9.374, 15.938], [0.086, 5.325, 15.748], [3.617, 3.197, 12.186], [2.305, 6.538, 13.875], [10.204, 1.293, 13.224], [5.207, 0.886, 16.194], [1.499, 9.73, 17.699], [9.116, 6.375, 15.953], [5.044, 7.816, 16.043], [4.001, 4.736, 13.157], [1.598, 6.573, 17.927], [3.397, 0.763, 13.892], [8.227, 8.117, 15.621], [1.673, 10.221, 14.185], [8.589, 4.545, 13.842]]}, "structure_after_r2SCAN": {"cell_angstrom": [10.5, 10.5, 29.0], "elements": "O O O O O Si Si O Si Si Si Si O O O O O O Si O O O Si O Si Si O Si Si O O O O O O Si O O O O Si O O O O Si Si Si O O O Si Si Si O O O O O O O Si O O O Si O O Si Si O O Hf O O O Hf Hf O O O O Hf O O Hf O O Hf O Hf O O O Hf O O O O O Hf Hf O O O O O O O Hf O O O O O O O Hf Hf Hf Hf O O O O O Hf O O Hf Hf O O Hf Hf O O Hf Hf O Hf Hf O O Ti O O O O O O O Ga O Ti O O Ti O Ti Ti O O Ti O O Ga", "tags": "00011101110100101100001110110011101000110001010010101100001001111000111112211211212111211122221112222112222221121112112221112222221211211211122111111111111111111111111", "positions_angstrom": [[0.65, 7.372, 8.71], [7.923, 1.244, 8.938], [8.606, 9.774, 5.925], [9.789, 4.111, 12.344], [3.391, 9.689, 10.156], [8.052, 6.569, 10.004], [7.054, 9.508, 6.368], [5.154, 2.071, 14.81], [8.315, 2.789, 9.301], [6.304, 7.755, 11.978], [3.577, 5.791, 7.3], [0.807, 2.744, 18.541], [9.646, 9.429, 8.233], [1.666, 3.479, 5.373], [8.938, 7.912, 10.233], [0.365, 2.667, 7.471], [7.13, 4.151, 13.296], [3.165, 6.211, 11.247], [6.63, 6.561, 7.103], [2.725, 1.775, 6.995], [2.504, 6.864, 6.701], [7.392, 6.573, 8.548], [0.956, 10.53, 13.036], [1.793, 0.449, 11.695], [7.087, 2.948, 12.127], [6.426, 0.661, 8.676], [5.551, 0.653, 10.023], [10.071, 4.302, 10.795], [10.016, 9.482, 6.665], [9.395, 3.806, 5.6], [9.795, 2.92, 9.958], [9.06, 5.35, 10.097], [8.014, 1.738, 12.661], [0.58, 0.2, 6.482], [5.525, 2.498, 12.132], [1.262, 1.297, 7.484], [8.175, 3.65, 7.914], [7.003, 2.709, 5.674], [7.34, 3.286, 10.55], [5.796, 8.783, 10.849], [0.353, 3.848, 6.325], [1.536, 0.612, 8.913], [5.041, 6.431, 7.392], [3.304, 3.658, 10.579], [3.737, 4.37, 6.554], [4.788, 10.035, 10.913], [5.783, 1.675, 5.983], [3.136, 2.977, 5.989], [8.889, 10.6, 14.568], [4.432, 2.27, 5.256], [3.76, 4.614, 15.96], [7.929, 3.869, 6.327], [2.583, 5.077, 10.239], [1.878, 10.263, 10.242], [6.676, 9.743, 7.941], [6.801, 7.912, 6.198], [5.627, 1.62, 7.618], [6.175, 0.134, 5.542], [4.97, 7.348, 12.8], [0.434, 5.36, 6.941], [0.163, 8.031, 6.248], [10.198, 8.47, 9.403], [0.718, 9.171, 10.394], [6.937, 6.492, 11.178], [7.538, 1.485, 16.242], [0.928, 6.899, 7.154], [2.892, 5.455, 8.732], [7.207, 5.324, 6.216], [9.127, 1.543, 13.85], [3.723, 6.329, 12.759], [1.033, 4.875, 10.502], [4.535, 10.469, 12.466], [0.818, 8.232, 18.29], [2.408, 0.283, 21.69], [11.153, 8.388, 23.7], [7.408, 9.195, 20.192], [8.358, 10.019, 16.457], [4.156, 1.7, 22.173], [5.146, 1.5, 17.751], [6.121, 7.389, 17.629], [7.657, 0.33, 23.644], [3.867, 4.313, 18.999], [11.154, 6.948, 22.176], [3.836, 7.942, 15.927], [7.72, 6.671, 20.023], [9.35, 5.648, 19.509], [5.904, 8.063, 21.886], [7.75, 1.406, 20.067], [8.364, 3.297, 16.824], [10.544, 9.192, 12.997], [5.905, 9.536, 23.274], [9.416, 5.535, 21.69], [4.155, 0.331, 23.646], [9.402, 8.061, 21.888], [2.364, 0.326, 19.501], [4.064, 1.382, 20.064], [4.796, 9.377, 19.319], [7.651, 8.389, 23.702], [5.905, 2.814, 21.882], [7.656, 5.579, 23.645], [5.905, 4.286, 23.273], [2.526, 5.64, 19.593], [0.798, 1.666, 19.827], [11.158, 5.58, 23.65], [4.155, 5.581, 23.648], [4.156, 8.391, 23.7], [9.416, 0.283, 21.69], [2.407, 5.533, 21.69], [11.157, 0.329, 23.648], [2.415, 6.318, 15.854], [8.438, 4.271, 18.526], [9.406, 2.812, 21.888], [6.404, 9.579, 15.747], [11.181, 6.793, 19.991], [4.004, 0.106, 15.644], [2.404, 8.061, 21.889], [9.766, 6.786, 17.796], [5.903, 0.481, 19.548], [4.154, 6.951, 22.175], [7.653, 6.95, 22.176], [2.406, 9.536, 23.275], [6.031, 6.345, 15.059], [6.19, 3.749, 16.667], [8.503, 5.088, 15.734], [5.91, 0.287, 21.689], [11.157, 3.139, 23.697], [9.406, 9.535, 23.275], [7.654, 3.14, 23.699], [2.408, 2.812, 21.886], [2.408, 4.285, 23.275], [8.913, 10.272, 19.682], [4.158, 3.139, 23.699], [1.144, 8.06, 16.062], [5.933, 7.744, 19.568], [7.654, 1.702, 22.174], [9.737, 9.577, 17.859], [2.27, 2.299, 17.872], [9.409, 4.285, 23.274], [4.077, 3.243, 17.493], [0.796, 9.511, 19.86], [5.63, 4.465, 14.934], [11.157, 1.698, 22.173], [5.906, 5.536, 21.688], [4.151, 6.838, 20.074], [9.079, 8.335, 13.723], [0.835, 4.272, 19.127], [7.43, 8.405, 12.937], [9.456, 6.551, 13.805], [2.929, 2.303, 13.333], [7.294, 10.379, 18.095], [9.131, 2.901, 14.765], [10.08, 2.413, 17.541], [2.555, 9.397, 15.945], [0.664, 5.415, 15.739], [3.932, 3.257, 12.203], [2.637, 6.614, 13.867], [10.61, 1.38, 13.251], [5.763, 0.899, 16.134], [2.239, 9.753, 17.764], [9.726, 6.475, 15.964], [5.65, 7.851, 16.002], [4.354, 4.815, 13.132], [2.287, 6.671, 17.91], [3.823, 0.834, 13.922], [8.798, 8.188, 15.576], [2.1, 10.316, 14.215], [8.958, 4.647, 13.858]]}, "run_times": ["melt and quench of 2 cells with the learned potential PET-MAD, 64 runs (167 atoms): 2,525 to 5,817 s each on 4 vCPUs (AMD EPYC, Intel Xeon).", "r²SCAN relaxation, 128 runs (167 atoms): 104 to 1,191 s each on 16 vCPUs (AMD EPYC, Intel Xeon).", "HSE06 single point, 4 runs (167 atoms): 773 to 1,158 s each on 16 vCPUs (Intel Xeon)."]}